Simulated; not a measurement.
{"formula": "TiMnPt14", "space_group": "P4/mmm", "property": "electric field gradients and quadrupole couplings", "method": {"name": "r²SCAN", "program": "dft", "known_error": "These runs use the DFT code's usual PAW data, as the ground state did."}, "notes": ["The gradients are for atoms at rest. Vzz is the tensor's principal value of largest size. A coupling is the size of eQVzz/h, for the isotope's tabulated quadrupole moment Q (Stone, IAEA, INDC(NDS)-0833, 2021). A site's number counts its element's sites in the structure's order.", "Spin–orbit coupling is left out, which can move the gradients at and beside Pt. In our tests it moved some heavy elements' by next to nothing, and Bi's in Bi₂Se₃ by over half.", "The gradients are those of the magnetic state, whose order, uneven filling of the orbitals or slight distortion can give a site a gradient or an asymmetry that the structure's symmetry forbids. Where it makes a site's atoms differ, the largest is given. An NQR line leaves out the hyperfine field of that order, which would split it.", "The remaining notes are on the crystal's structure and ground state.", "r²SCAN can give a metal moments that are too large, or that the real one lacks, and can choose the wrong order."], "caution": "Some of these results are doubtful; see the notes after them.", "structure": {"cell": {"a": 5.535, "c": 7.908}, "sites": [["Ti", "1a", 0, 0, 0], ["Mn", "1c", 0.5, 0.5, 0], ["Pt", "1b", 0, 0, 0.5], ["Pt", "1d", 0.5, 0.5, 0.5], ["Pt", "2e", 0, 0.5, 0.5], ["Pt", "2f", 0, 0.5, 0], ["Pt", "8r", 0.2489, 0.2489, 0.2429]], "relaxed_in": "r²SCAN", "starting_structure": "a calculated one from the Alexandria database"}, "values": {"sites": {"Ti": {"Vzz_1e21_V_per_m2": -1.38, "asymmetry": 0.0, "isotope": "49Ti", "quadrupole_coupling_size_MHz": 8.24, "highest_NQR_line_MHz": 1.77}, "Mn": {"Vzz_1e21_V_per_m2": -0.23, "asymmetry": 0.0, "isotope": "55Mn", "quadrupole_coupling_size_MHz": 1.84, "highest_NQR_line_MHz": 0.551}, "Pt1": {"Vzz_1e21_V_per_m2": -1.24, "asymmetry": 0.0, "Vzz_axis": "along c"}, "Pt2": {"Vzz_1e21_V_per_m2": -4.78, "asymmetry": 0.0, "Vzz_axis": "along c"}, "Pt3": {"Vzz_1e21_V_per_m2": 3.34, "asymmetry": 0.81, "Vzz_axis": "along c"}, "Pt4": {"Vzz_1e21_V_per_m2": 8.46, "asymmetry": 0.54, "Vzz_axis": "at right angles to c (towards a neighbouring Ti)"}, "Pt5": {"Vzz_1e21_V_per_m2": 2.02, "asymmetry": 0.55, "Vzz_axis": "at 20° to its shortest bond (to Ti)"}}}, "ground_state": {"method": "r²SCAN", "program": "dft", "energy_above_hull_meV_per_atom": 33, "magnetic_order": "antiferromagnetic"}, "notes_on_the_results": {"notes": ["At Pt1, a coarser mesh of k-points changes the gradient by 5%.", "At Pt3, a coarser mesh of k-points changes the gradient by 13%.", "At Pt5, a coarser mesh of k-points changes the gradient by 20%.", "By Löwdin's projections in the DFT code, Pt2's d orbitals hold 9.04 electrons, and dxy + dx²−y² − (dxz + dyz)/2 − dz² is −0.12, with z along the axis of Vzz; Pt3's d orbitals hold 8.96 electrons, and dxy + dx²−y² − (dxz + dyz)/2 − dz² is −0.01, with z along the axis of Vzz; Pt4's d orbitals hold 8.95 electrons, and dxy + dx²−y² − (dxz + dyz)/2 − dz² is +0.01, with z along the axis of Vzz. These counts move charge from anions to cations, so they compare only between sites with like neighbours, and to about 0.03 electron. A positive imbalance makes Vzz more positive, but uneven p orbitals, which aren't counted, often outweigh it.", "The gradient at Pt1, Pt2, Pt3, Pt4 and Pt5 is what is left of large parts that cancel.", "At Ti and Mn, a coarser mesh of k-points may change the gradient by up to a quarter, or by 0.04 × 10²¹ V/m² where it is small.", "We haven't compared a gradient at Pt1, Pt2, Pt3, Pt4 and Pt5 with measurement, so the known error doesn't cover it.", "Where the asymmetry is near 1, Vzz's sign and axis say little."]}, "run_times": {"this_property": ["r²SCAN single point with electric field gradients, 3 runs (32 atoms, 200 k-points, spin-polarised): 89 s to 3.6 min each on 16 vCPUs (Intel Xeon), summing to 8.6 min.", "r²SCAN search for the lowest filling of the orbitals with electric field gradients (32 atoms, 200 k-points, spin-polarised): 10 min on 16 vCPUs (Intel Xeon).", "r²SCAN single point with electric field gradients on a coarser k-mesh as a check (32 atoms, 108 k-points, spin-polarised): 2.6 min on 16 vCPUs (Intel Xeon).", "r²SCAN single point (32 atoms, 432 k-points, spin-polarised): 93 s on 16 vCPUs (AMD EPYC).", "Together these used 6.1 vCPU-hours."]}}